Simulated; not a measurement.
{"formula": "Pd5Ag2Au5", "space_group": "C2/m", "property": "plasma frequency and Fermi velocity", "method": {"name": "r²SCAN", "program": "The DFT code and BoltzTraP2 26.3.1", "known_error": "In our tests on 28 metals, its plasma frequencies missed the measured ones by 13% in the median and were mostly too high, most of all in the magnets Fe and FeSn, at 1.7 and 2.6 times the measured."}, "notes": ["BoltzTraP2 interpolated the bands from 5931 irreducible k-points. The sums over the Fermi surface are at 300 K, without spin–orbit coupling. The plasma frequency is Drude's, unscreened. All electrons are taken to have one mean free path λ, which isn't calculated. Correlations that make electrons heavier are left out."], "values": {"plasma_frequency_eV": 5.66, "rms_fermi_velocity_1e5_m_per_s": 7.37, "resistivity_times_mean_free_path_1e-16_ohm_m2": 12.4, "lowest_plasma_frequency_eV": 5.3, "highest_plasma_frequency_eV": 5.98, "resistivity_times_mean_free_path_along_best_axis_1e-16_ohm_m2": 11.9, "resistivity_times_mean_free_path_along_worst_axis_1e-16_ohm_m2": 13.6}, "structure": {"cell": {"a": 12.147, "b": 3.98, "c": 9.104, "beta": 117.09}, "sites": [["Pd", "2a", 0, 0, 0], ["Pd", "4i", 0.0848, 0, 0.7491], ["Pd", "4i", 0.1665, 0, 0.4994], ["Ag", "4i", 0.4176, 0, 0.7475], ["Au", "2d", 0, 0.5, 0.5], ["Au", "4i", 0.2495, 0, 0.2542], ["Au", "4i", 0.3354, 0, 0.0012]], "relaxed_in": "r²SCAN", "starting_structure": "a calculated one from the Alexandria database"}, "ground_state": {"method": "r²SCAN", "program": "dft", "energy_above_hull_meV_per_atom": 10, "magnetic_order": "none"}, "notes_on_the_results": {"notes": ["The plasma frequency is 5.98 eV along b, 5.67 normal to the bc plane and 5.30 along c, with a root mean square of 5.66. On their own k-mesh, these sums have 0.37 states per eV and atom at the Fermi level.", "The resistivity times λ is 11.9 × 10⁻¹⁶ Ω m² at 11° from the normal to the bc plane, 12.0 along b and 13.6 at 11° from c, with a harmonic mean of 12.4."]}, "run_times": {"this_property": ["r²SCAN single point with band energies, 17 runs (12 atoms, 240 k-points): from 17 s (bands at 765 k-points) to 79 s (bands at 847 k-points) on 16 vCPUs, summing to 13 min.", "BoltzTraP2, band interpolation and Boltzmann transport, 4 runs (12 atoms, 6 bands): from 8 s (111 irreducible k-points) to 28 s (2,181 irreducible k-points) on 4 vCPUs (AMD EPYC), summing to 57 s.", "BoltzTraP2, band interpolation and Boltzmann transport (12 atoms, 6 bands, 5,931 irreducible k-points): 1.8 min on 32 vCPUs (AMD EPYC).", "Together these used 4.6 vCPU-hours."]}}